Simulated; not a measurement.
{"formula": "Cs2PaNpSe4", "space_group": "P2/m", "property": "magnetic ground state among collinear orders", "method": {"name": "r²SCAN+rVV10", "program": "dft", "known_error": "On compounds of Ce, Yb and the actinides in our tests, it told rightly whether a magnet has a net moment or is an antiferromagnet in 29 of 41, and gave moments to 30 of 43 that have no magnetic order."}, "notes": ["The moments are spins alone, and a site's is that within a sphere whose radius is about 0.4 of its atom's shortest bond.", "A label such as Se1 counts that element's sites, in the structure's order.", "The values with spin–orbit coupling rest on a further run, with no atom moved and the spins started along c. All the others leave it out. A small change in an actinide's spin doesn't show that the coupling matters little.", "Few compounds of Pa have been made, so a missing competing phase is likelier than usual.", "A partly filled 5f shell has several states in r²SCAN, and a calculation can end in one that is up to 0.1 eV per atom above the lowest, with another gap and another ranking of the magnetic orders.", "The moments on protactinium and neptunium are the spins alone, without the orbital moment, which opposes the spin and is usually as large or larger. The real moments on protactinium and neptunium, and their order, may be quite different, or they may vanish.", "r²SCAN puts the filled 5f levels of protactinium and neptunium too high and the empty ones too low, which can close a gap.", "r²SCAN+rVV10 can give a metal moments that are too large, or that the real one lacks, and can choose the wrong order."], "caution": "Some of these results are doubtful; see the notes after them.", "structure": {"cell": {"a": 7.409, "b": 4.227, "c": 8.755, "beta": 105.91}, "sites": [["Cs", "1a", 0, 0, 0], ["Cs", "1e", 0.5, 0.5, 0], ["Pa", "1f", 0, 0.5, 0.5], ["Np", "1g", 0.5, 0, 0.5], ["Se", "2m", 0.2282, 0, 0.6927], ["Se", "2n", 0.2631, 0.5, 0.3072]], "relaxed_in": "r²SCAN+rVV10", "starting_structure": "a calculated one from the Alexandria database"}, "values": {"magnetic_order": "antiferromagnetic", "kind_of_order_is_decided_in_this_method": false, "net_moment_μB_per_formula_unit": 0.0, "site_moments_μB": {"Pa": [1.27, -1.27], "Np": [3.81, -3.81], "Se1": [0.03, -0.03], "Se2": [0.04, -0.04]}, "with_spin_orbit": {"sizes_of_spin_moments_μB": {"Pa": 1.17, "Np": 3.66}}, "without_it_on_the_same_k_points": {"sizes_of_spin_moments_μB": {"Pa": 1.29, "Np": 3.78}}, "list_of_orders": [{"order": "parallel spins", "energy_meV_per_magnetic_atom": 0}, {"order": "the ground state's order (spins opposed in none of the Pa–Pa pairs at 4.23 Å, none of the Np–Pa pairs at 4.27 Å and all of the Pa–Pa pairs at 8.75 Å)", "energy_meV_per_magnetic_atom": 11.6}, {"order": "spins opposed in none of the Pa–Pa pairs at 4.23 Å, 1/4 of the Np–Pa pairs at 4.27 Å and all of the Pa–Pa pairs at 8.75 Å", "energy_meV_per_magnetic_atom": 24}, {"order": "Np opposed to Pa (spins opposed in none of the Pa–Pa pairs at 4.23 Å, all of the Np–Pa pairs at 4.27 Å and none of the Pa–Pa pairs at 8.75 Å)", "energy_meV_per_magnetic_atom": 43}, {"order": "spins opposed in all of the Pa–Pa pairs at 4.23 Å, half of the Np–Pa pairs at 4.27 Å and all of the Pa–Pa pairs at 8.75 Å", "energy_meV_per_magnetic_atom": 51}]}, "ground_state": {"method": "r²SCAN+rVV10", "program": "dft", "energy_above_hull_meV_per_atom": 9}, "notes_on_the_results": {"notes": ["By their coarse meshes of k-points, the list's energies can be several meV off.", "The magnetic order is undecided, since the lowest states are too close to rank with confidence. One of them has a net moment of 6.0 μB per formula unit, and the values are for another. Spins are parallel out to 8.53 Å, and opposed in all of the Np–Np pairs at 8.76 Å and in all of the Pa–Pa pairs at 8.76 Å. The spins form alternating (001) layers, 8.4 Å apart.", "This is the lowest state found from 12 collinear starts. The list's distances and energies, per Pa or Np atom, are from rougher runs with fewer k-points, on the structure relaxed from parallel spins. With the two compared states relaxed and with the full k-points, this state lies 2.2 meV per Pa or Np atom below parallel spins. The list leaves out further states, from +55 up.", "Spin–orbit coupling takes the ground state's density of states at the Fermi level from 0.34 to 0.45 per eV per atom."]}}